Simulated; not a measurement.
{"formula": "ZrTaSb", "space_group": "I4/mmm", "property": "surface energy and work function", "of": {"face": "(1 0 1)", "terminations": ["Sb, with Ta at 0.55 Å beneath it as cut", "Zr, with Ta at 0.65 Å beneath it as cut"]}, "method": {"name": "r²SCAN on a slab", "program": "dft", "known_error": "In our r²SCAN tests, work functions were 0.2 eV too low on average and up to 0.7 (37 faces of 16 crystals), and five elements' mean surface energies within 21% of measurement; compounds' are untested."}, "notes": ["The surface stress is rough: in our test on one face of a metal, it went from 0.8 to 1.9 N/m with the mesh and the thickness.", "The cut breaks 15.7 Zr–Sb (2.94 Å), 6.3 Ta–Sb (2.92 Å), 6.3 Ta–Ta (2.91 Å) and 6.3 Zr–Ta (3.20 Å) bonds per nm², for the two new faces together.", "The slab's two sides differ, so its energy and stress are their means, and any pair of numbers is in the order of the terminations.", "The slab is bare and stoichiometric. A learned potential (PET-OMat) chose its cut and starting positions, from which r²SCAN relaxed it, with its middle held. A reconstruction may have been missed, and no other thickness was tried.", "The values leave out spin–orbit coupling."], "structure": {"cell": {"a": 4.115, "c": 14.929}, "sites": [["Zr", "4e", 0, 0, 0.1646], ["Ta", "4c", 0, 0.5, 0], ["Sb", "4e", 0, 0, 0.3613]], "relaxed_in": "r²SCAN", "starting_structure": "a calculated one, made by putting other elements into a structure from the Materials Project or the Crystallography Open Database and relaxing it with the learned potential PET-OMat", "slab": {"atoms": 24, "thickness_A": 15.9, "surface_cell": {"a": 4.12, "b": 8.01, "gamma": 104.9}}}, "values": {"mean_surface_energy_J_per_m2": 1.89, "work_function_eV": [4.54, 3.86], "mean_tensile_surface_stress_averaged_over_directions_N_per_m": 1.3, "outer_atoms_move_out_from_slab_middle_A": [{"Sb": -0.05}, {"Zr": -0.09}]}, "ground_state": {"method": "r²SCAN", "program": "dft", "energy_above_hull_meV_per_atom": 13, "magnetic_order": "none"}, "notes_on_the_results": {"notes": ["Another cut of this face gives 1.85 J/m²."]}, "run_times": {"this_property": ["The learned potential PET-OMat, first guess at the structure, which DFT may not use (6 atoms): 14 s on 4 vCPUs (AMD EPYC).", "The learned potential PET-OMat, screening and relaxations of candidate slabs, 3 runs (at most 112 atoms): from 43 s (1 face) to 1.8 min (12 faces) on 16 vCPUs, summing to 3.5 min.", "r²SCAN relaxation in a fixed cell (12 atoms, 81 k-points, cell with vacuum, 5 steps): 49 s on 4 vCPUs (Intel Xeon Platinum 8175M).", "r²SCAN relaxation in a fixed cell, 4 runs (cell with vacuum, 6 steps): from 94 s (30 atoms, 49 k-points) to 3.3 min (48 atoms, 25 k-points) on 16 vCPUs (Intel Xeon), summing to 9.9 min.", "r²SCAN single point, 3 runs: from 24 s (12 atoms, 196 k-points, cell with vacuum) to 3.0 min (6 atoms, 1,666 k-points) on 4 vCPUs (Intel Xeon), summing to 5.8 min.", "r²SCAN single point, 6 runs: from 67 s (12 atoms, 920 k-points) to 2.8 min (48 atoms, 49 k-points, cell with vacuum) on 16 vCPUs, summing to 10 min.", "r²SCAN single point (6 atoms, 1,764 k-points): 36 s on 4 vCPUs (Intel Xeon 6975P-C).", "Together these used 6.8 vCPU-hours.", "These runs were for 5 cuts of its faces together."]}}